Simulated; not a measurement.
{"formula": "La2MnIr4P3", "space_group": "P-4m2", "property": "orbital make-up of the electronic states", "method": {"name": "r²SCAN, with Löwdin's projections of the states", "program": "our DFT code", "known_error": "In our tests on 61 crystals, our DFT code and VASP agreed within 0.05 eV on a centre and 1 point on a share nine times in ten, but another choice of orbitals often changes a share by 10 to 60% of itself, and typically moves a centre by 0.1 eV, or by 0.3 for an early metal's d and 0.7 for a metal's p."}, "notes": ["Our DFT code projects the states on free atoms' orbitals, made orthogonal by Löwdin's method, and our own script averages over energy, so counts and shares are approximate.", "A shell's centre is the mean energy of the middle 80% of its filled states, over all its element's atoms, and its marks are the means around their 10% and 90% points. Its count includes its share of the bonds, so a formally empty shell has one too.", "Energies are from the Fermi level, and states are counted down to −12 eV, or −17 for La 5d and P 3p. A shell may have gaps between its marks, so its centre is a mean and needn't be a level. Weight in a distant band can pull a mark far out, and the centre too.", "Densities of states are of both spins, and are converged to about 5%, except beside narrow peaks and in dips. Those at the Fermi level are averaged over about 0.1 eV, so beside a steep edge they take in its tail.", "The rest of the states lies in shells that aren't named, such as most elements' outer s, or in no orbital, as between the atoms. Most metals' empty p shells aren't projected on, so their neighbours' counts and shares take in part of that weight.", "The d shell of La is wide enough to take in part of the neighbours' states, so its weight in the filled states and at the Fermi level can be too high.", "The f shell of La is empty in the free atom, so its count is mixed in from other states, and its weight in the filled states and at the Fermi level depends much on the projection.", "These states are calculated without spin–orbit coupling, which would split Ir 5d.", "The remaining notes are on the crystal's structure and ground state.", "r²SCAN can give a metal moments that are too large, or that the real one lacks, and can choose the wrong order."], "structure": {"cell": {"a": 4.142, "c": 10.003}, "sites": [["La", "2g", 0, 0.5, 0.2482], ["Mn", "1a", 0, 0, 0], ["Ir", "1c", 0.5, 0.5, 0.5], ["Ir", "1d", 0, 0, 0.5], ["Ir", "2g", 0, 0.5, 0.8712], ["P", "1b", 0.5, 0.5, 0], ["P", "2g", 0, 0.5, 0.6354]], "relaxed_in": "r²SCAN", "starting_structure": "a calculated one from the Alexandria database"}, "values": {"filled_shells": {"La 5d": {"electrons_per_atom": 2.3, "centre_eV": -3.33, "lower_mark_eV": null, "upper_mark_eV": -0.6}, "La 4f": {"electrons_per_atom": 0.2, "centre_eV": -2.38, "lower_mark_eV": -5.5, "upper_mark_eV": -0.4}, "Mn 3d": {"electrons_per_atom": 5.6, "centre_eV": -3.07, "lower_mark_eV": -5.0, "upper_mark_eV": -1.3}, "Ir 5d": {"electrons_per_atom": 7.9, "centre_eV": -3.62, "lower_mark_eV": -6.1, "upper_mark_eV": -1.6}, "P 3p": {"electrons_per_atom": 3.5, "centre_eV": -5.27, "lower_mark_eV": -7.3, "upper_mark_eV": -1.4}}, "states_at_the_fermi_level_per_eV_per_atom": 0.47, "mean_states_per_eV_per_atom_in_ranges_from_the_fermi_level": {"−1.5 to 0 eV": 0.45, "−0.3 to 0 eV": 0.37, "0 to 0.3 eV": 0.51, "0 to 1.5 eV": 0.52}, "shares_at_the_fermi_level_percent": {"La 5d": 27, "Ir 5d": 26, "P 3p": 14, "Mn 3d": 14, "La 4f": 4, "the rest": 16}, "states_at_the_fermi_level_per_eV_per_atom_of_its_element": {"La 5d": 0.62, "La 4f": 0.094, "Mn 3d": 0.63, "Ir 5d": 0.31, "P 3p": 0.22}}, "ground_state": {"method": "r²SCAN", "program": "our DFT code", "energy_above_hull_meV_per_atom": 60, "magnetic_order": "antiferromagnetic"}, "notes_on_the_results": {"notes": ["Part of La 5d lies far down, among the s bands, which pull its lower mark down to −9.0 eV, so that isn't given as a value.", "Within 1.5 eV of the Fermi level the density of states, per eV and atom and averaged over about 0.1 eV, is highest (0.81) at +0.50 eV. It stays above half of that from −0.13 to +0.97 eV. Within 1.5 eV of the Fermi level it is lowest (0.20) at −0.45 eV."]}, "run_times": {"this_property": ["Our DFT code, r²SCAN single point with density of states (20 atoms, 144 k-points, 847-point k-mesh for the density of states, spin-polarised): 3.2 min on 16 vCPUs (AMD EPYC)."]}}